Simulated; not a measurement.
{"material": "amorphous SiO₂/largely crystalline HfO₂ with an oxide layer of 50% Hg and 50% Sn", "family": "dipole layers between amorphous silica and largely crystalline hafnia", "design": {"dopant": "Hg", "codopant": "Sn", "share": 50}, "added_cations_1e14_per_cm2": {"Hg": 3.63, "Sn": 3.63}, "method": "Learned potentials made this structure. NEP89 quenched the two films, and PET-MAD relaxed them, and then, with every mass set to 25 u, melted the middle of the stack at 5000 K, held it at 3200 K for 4.5 ps, cooled it to 1400 K in 9 ps and then to 100 K, and relaxed it. r²SCAN at 500 eV (PAW, Γ point, dipole correction) then relaxed it for up to 12 steps, towards 0.12 eV/Å. Atoms tagged 0 stayed where the potentials put them, and those tagged 2 moved as one body. The undoped stacks' and crystalline oxides' values were calculated beforehand in the DFT code, with the same PAW files. A threshold shift is the vacuum step of a blank, which is the same stack with a layer of HfO₂, less this stack's.", "check_against_measurements": "This method missed its check: for six elements, differences between mean shifts were 0.32 V off, where 0.25 was allowed and predicting no change gives 0.44. That supports a large change's direction, and not its size. The other quantities are unchecked. No measured shift was compared for Hg. No measured shift was compared for Sn.", "limits": "There is no silicon channel, gate metal or fixed charge, and the layer was put at the interface by hand. The potentials have no explicit long-range electrostatics. PET-MAD's energies favour large dipoles more than r²SCAN's do, so it probably exaggerates differences between layers. The slab's free faces can set its gap. The melt's height is fixed by an assumed volume for each oxide, which the added thickness mostly repeats.", "note": "This is one small glass. Its step scatters from glass to glass by 0.6 to 1.2 V, depending on the layer, so only the mean of many is a prediction. A state's shares are as the DFT code divides it among the atoms, and another division would give other shares.", "zero_of_the_shifts": "The blank only adds HfO₂ to HfO₂, which should shift nothing, yet its vacuum step lies 0.26 ± 0.05 V from that of the stack with no layer, for an unknown cause. So the zero of these shifts is unsure by about that much, and those from the blank were mostly more negative than the measured ones.", "threshold_shift_of_all_cells_V": {"mean": -0.387, "standard_error": 0.074, "cells": 104, "mean_from_the_stack_with_no_layer": -0.126}, "r2SCAN": {"vacuum_step_hafnia_less_silica_eV": -0.166, "slab_gap_eV": 2.291, "highest_filled_state_shares": {"Si": 0.0, "O": 0.95, "Hf": 0.05, "Hg": 0.0, "Sn": 0.0}, "lowest_empty_state_shares": {"Si": 0.02, "O": 0.54, "Hf": 0.04, "Hg": 0.24, "Sn": 0.16}, "threshold_shift_V": -0.455, "largest_force_left_eV_per_angstrom": 0.12, "dopants": {"Hg": {"effective_coordination_number": 2.28, "oxygen_bond_angstrom": 2.072, "share_of_its_oxygens_on_Si": 0.5, "share_of_its_oxygens_on_Hf": 0.7}, "Sn": {"effective_coordination_number": 5.23, "oxygen_bond_angstrom": 2.046, "share_of_its_oxygens_on_Si": 0.32, "share_of_its_oxygens_on_Hf": 0.58}}, "Si_O_Si_bridges": 41, "oxygens_on_one_Si": 14, "O_O_bonds": 0}, "structure_from_the_learned_potentials": {"cell_angstrom": [10.5, 10.5, 29.0], "elements": "Si O O Si Si O O O O Si O O O Si O Si O Si O O O O Si O Si Si Si Si O O Si O O O Si Si Si Si O O O O Si O O O Si O O O O O O O O Si O O O O O O O O O Si O Si O Si O Si O O O Hf O O Hf O Hf Hf Hf O O Hf Hf O Hf O O O Hf O Hf O O O O O Hf Hf O O Hf O Hf O O O O O O Hf Hf O O Hf O O O O O Hf O Hf O O O Hf O Hf O O O Hf Hf O O Hf O O O O O Hg Hg O Hg Sn Sn O Hg O O O O O Sn O Sn O O O", "tags": "01111010111010101101110001110011001101001000010100111111110111100010000121221121212121122221121111212221221111211112212212112222221221121211212111111111111111111111", "positions_angstrom": [[6.169, 8.598, 8.41], [9.841, 0.043, 12.019], [9.975, 3.112, 9.724], [8.864, 10.196, 10.805], [7.212, 4.505, 12.386], [3.147, 6.063, 6.65], [2.185, 4.902, 10.91], [7.966, 6.501, 5.907], [5.566, 7.907, 9.712], [7.987, 7.175, 12.2], [8.044, 5.755, 13.009], [3.481, 0.656, 8.07], [5.666, 4.987, 12.541], [1.668, 5.991, 7.341], [6.425, 7.672, 12.375], [1.436, 3.488, 6.041], [7.278, 10.001, 11.172], [1.977, 1.123, 13.136], [7.749, 8.847, 8.601], [2.584, 5.344, 16.169], [5.264, 1.007, 10.125], [1.357, 7.457, 11.368], [9.06, 3.06, 6.387], [9.16, 4.525, 7.031], [2.323, 1.757, 8.258], [9.588, 4.161, 10.898], [4.074, 5.254, 12.211], [1.295, 6.207, 10.35], [2.502, 4.258, 5.028], [5.231, 5.897, 5.25], [8.707, 7.778, 9.358], [7.16, 3.174, 13.276], [0.892, 1.212, 8.779], [1.892, 6.64, 8.82], [5.216, 7.829, 11.272], [3.743, 5.418, 15.058], [6.396, 6.218, 6.394], [5.751, 0.054, 11.342], [6.425, 4.864, 7.332], [9.197, 1.808, 7.42], [0.824, 1.166, 14.343], [5.918, 7.503, 7.25], [6.14, 3.351, 6.754], [2.119, 2.193, 6.705], [5.834, 2.175, 7.824], [2.811, 2.793, 9.441], [3.899, 4.96, 5.678], [4.693, 9.333, 11.57], [10.445, 3.09, 5.447], [4.702, 3.563, 6.005], [6.229, 4.906, 16.714], [3.156, 5.554, 13.506], [10.3, 5.555, 10.371], [4.791, 6.659, 15.154], [4.153, 6.619, 11.343], [2.563, 3.287, 10.965], [3.959, 3.603, 11.796], [8.812, 0.812, 9.676], [7.493, 2.953, 5.872], [1.891, 10.351, 16.448], [8.026, 6.969, 10.582], [9.657, 8.864, 10.148], [10.165, 3.782, 12.352], [9.209, 6.753, 8.238], [0.376, 6.528, 6.42], [5.028, 0.92, 8.489], [9.165, 8.038, 12.814], [9.854, 1.72, 8.903], [5.696, 10.062, 7.989], [9.309, 6.097, 6.79], [1.32, 4.409, 7.401], [0.577, 10.468, 15.485], [7.36, 10.19, 22.154], [6.168, 7.081, 18.154], [2.106, 2.454, 23.92], [5.61, 3.826, 22.444], [9.148, 1.095, 20.006], [0.48, 1.007, 18.34], [3.862, 6.409, 23.547], [2.072, 8.814, 20.292], [2.11, 3.824, 22.446], [5.245, 2.644, 13.711], [9.109, 9.076, 22.447], [4.178, 0.516, 18.505], [5.612, 5.264, 23.97], [7.69, 2.484, 19.875], [0.197, 7.573, 19.784], [7.358, 7.664, 21.963], [0.362, 6.411, 23.547], [0.357, 7.663, 21.962], [9.11, 7.706, 23.92], [5.472, 8.819, 20.216], [2.091, 10.134, 18.624], [5.611, 0.014, 23.97], [1.962, 4.93, 18.122], [1.814, 2.196, 11.89], [8.942, 6.471, 19.269], [9.228, 3.576, 20.425], [2.107, 7.704, 23.922], [8.435, 6.623, 16.28], [2.109, 9.075, 22.448], [7.361, 6.411, 23.546], [3.854, 7.663, 21.964], [7.932, 4.224, 10.955], [0.36, 1.162, 23.544], [0.36, 10.189, 22.156], [0.464, 2.402, 19.794], [5.713, 6.248, 20.357], [2.047, 10.131, 12.541], [7.658, 4.078, 18.549], [0.356, 2.412, 21.96], [5.698, 0.786, 12.792], [5.972, 1.785, 15.329], [6.8, 2.898, 16.769], [7.316, 7.682, 19.862], [9.11, 0.014, 23.97], [3.853, 2.412, 21.961], [5.739, 4.956, 18.785], [0.361, 4.94, 22.157], [2.11, 0.013, 23.971], [2.179, 3.648, 20.227], [5.607, 2.456, 23.916], [1.822, 6.346, 19.687], [3.757, 7.242, 19.883], [2.112, 5.263, 23.972], [3.86, 1.162, 23.545], [9.107, 2.456, 23.916], [3.86, 4.939, 22.157], [5.607, 7.705, 23.918], [9.11, 3.826, 22.444], [2.64, 2.938, 17.919], [7.36, 1.162, 23.543], [3.859, 10.188, 22.157], [4.467, 3.961, 14.938], [0.401, 6.244, 17.434], [5.609, 9.076, 22.446], [3.786, 2.368, 19.591], [7.355, 2.415, 21.96], [3.613, 8.468, 18.247], [9.188, 10.466, 18.282], [9.111, 5.264, 23.97], [9.072, 8.781, 20.376], [7.361, 4.941, 22.154], [0.16, 3.917, 18.348], [3.336, 1.598, 13.971], [5.791, 9.97, 14.465], [0.365, 7.545, 15.909], [3.852, 5.501, 18.675], [9.553, 3.662, 14.276], [5.402, 9.441, 18.18], [9.149, 5.158, 17.623], [9.662, 0.037, 16.25], [2.999, 2.113, 16.08], [0.555, 9.043, 14.536], [7.4, 9.347, 18.518], [7.653, 1.498, 17.984], [5.23, 2.974, 18.025], [5.638, 3.394, 20.33], [6.467, 6.845, 16.195], [0.272, 8.966, 18.358], [0.456, 8.909, 12.416], [8.736, 3.686, 16.14], [5.978, 8.93, 16.182], [2.235, 1.096, 20.04]]}, "structure_after_r2SCAN": {"cell_angstrom": [10.5, 10.5, 29.0], "elements": "Si O O Si Si O O O O Si O O O Si O Si O Si O O O O Si O Si Si Si Si O O Si O O O Si Si Si Si O O O O Si O O O Si O O O O O O O O Si O O O O O O O O O Si O Si O Si O Si O O O Hf O O Hf O Hf Hf Hf O O Hf Hf O Hf O O O Hf O Hf O O O O O Hf Hf O O Hf O Hf O O O O O O Hf Hf O O Hf O O O O O Hf O Hf O O O Hf O Hf O O O Hf Hf O O Hf O O O O O Hg Hg O Hg Sn Sn O Hg O O O O O Sn O Sn O O O", "tags": "01111010111010101101110001110011001101001000010100111111110111100010000121221121212121122221121111212221221111211112212212112222221221121211212111111111111111111111", "positions_angstrom": [[6.169, 8.598, 8.41], [9.821, 0.031, 12.022], [9.997, 3.146, 9.635], [8.877, 10.188, 10.786], [7.269, 4.513, 12.326], [3.147, 6.063, 6.65], [2.185, 4.899, 10.877], [7.966, 6.501, 5.907], [5.582, 7.894, 9.702], [8.002, 7.187, 12.189], [8.085, 5.76, 12.984], [3.481, 0.656, 8.07], [5.747, 5.024, 12.365], [1.668, 5.991, 7.341], [6.435, 7.669, 12.355], [1.436, 3.488, 6.041], [7.293, 9.924, 11.077], [2.067, 1.081, 13.008], [7.749, 8.847, 8.601], [2.81, 5.384, 16.094], [5.276, 1.01, 10.119], [1.357, 7.432, 11.375], [9.06, 3.06, 6.387], [9.16, 4.525, 7.031], [2.323, 1.757, 8.258], [9.622, 4.18, 10.816], [4.148, 5.251, 12.148], [1.309, 6.208, 10.339], [2.502, 4.258, 5.028], [5.231, 5.897, 5.25], [8.721, 7.79, 9.348], [7.229, 3.191, 13.224], [0.892, 1.212, 8.779], [1.892, 6.64, 8.82], [5.219, 7.826, 11.259], [3.938, 5.415, 14.963], [6.396, 6.218, 6.394], [5.793, 0.018, 11.293], [6.425, 4.864, 7.332], [9.197, 1.808, 7.42], [0.95, 1.097, 14.236], [5.918, 7.503, 7.25], [6.14, 3.351, 6.754], [2.119, 2.193, 6.705], [5.834, 2.175, 7.824], [2.84, 2.823, 9.388], [3.899, 4.96, 5.678], [4.705, 9.334, 11.539], [10.445, 3.09, 5.447], [4.702, 3.563, 6.005], [6.48, 4.785, 16.495], [3.264, 5.574, 13.455], [10.313, 5.579, 10.309], [5.055, 6.591, 15.01], [4.148, 6.626, 11.29], [2.602, 3.309, 10.918], [4.005, 3.614, 11.723], [8.811, 0.844, 9.7], [7.493, 2.953, 5.872], [2.154, 10.288, 16.257], [8.059, 6.981, 10.575], [9.691, 8.881, 10.106], [10.244, 3.788, 12.239], [9.209, 6.753, 8.238], [0.376, 6.528, 6.42], [5.028, 0.92, 8.489], [9.167, 8.069, 12.799], [9.854, 1.72, 8.903], [5.696, 10.062, 7.989], [9.309, 6.097, 6.79], [1.32, 4.409, 7.401], [0.786, 10.386, 15.375], [7.682, 10.152, 21.956], [6.511, 6.961, 17.956], [2.428, 2.417, 23.721], [5.932, 3.788, 22.246], [9.466, 1.048, 19.863], [0.78, 0.912, 18.187], [4.184, 6.372, 23.349], [2.389, 8.766, 20.093], [2.432, 3.787, 22.248], [5.345, 2.556, 13.66], [9.431, 9.038, 22.249], [4.474, 0.45, 18.286], [5.934, 5.226, 23.772], [8.001, 2.432, 19.708], [0.515, 7.498, 19.59], [7.68, 7.626, 21.764], [0.684, 6.373, 23.349], [0.679, 7.625, 21.764], [9.431, 7.668, 23.722], [5.78, 8.778, 20.013], [2.409, 10.07, 18.45], [5.933, -0.023, 23.771], [2.258, 4.874, 18.021], [1.859, 2.2, 11.817], [9.23, 6.391, 19.133], [9.538, 3.533, 20.221], [2.429, 7.667, 23.724], [8.744, 6.468, 16.106], [2.431, 9.037, 22.25], [7.683, 6.373, 23.348], [4.176, 7.625, 21.765], [7.981, 4.237, 10.894], [0.682, 1.124, 23.346], [0.682, 10.151, 21.958], [0.775, 2.329, 19.611], [6.029, 6.205, 20.172], [2.065, 10.127, 12.332], [7.942, 4.007, 18.36], [0.678, 2.375, 21.762], [5.875, 0.732, 12.736], [6.101, 1.704, 15.246], [7.08, 2.78, 16.63], [7.62, 7.608, 19.669], [9.432, -0.024, 23.772], [4.175, 2.375, 21.763], [6.031, 4.895, 18.599], [0.683, 4.902, 21.959], [2.432, -0.024, 23.773], [2.493, 3.604, 20.03], [5.929, 2.418, 23.717], [2.146, 6.289, 19.569], [4.081, 7.185, 19.712], [2.434, 5.225, 23.774], [4.182, 1.124, 23.347], [9.429, 2.418, 23.718], [4.182, 4.901, 21.958], [5.929, 7.668, 23.72], [9.432, 3.789, 22.246], [2.936, 2.891, 17.761], [7.682, 1.124, 23.345], [4.181, 10.151, 21.959], [4.573, 3.924, 14.792], [0.669, 6.214, 17.393], [5.931, 9.039, 22.248], [4.104, 2.312, 19.419], [7.677, 2.377, 21.762], [3.939, 8.392, 18.048], [9.491, 10.343, 18.219], [9.433, 5.227, 23.772], [9.4, 8.773, 20.13], [7.683, 4.904, 21.956], [0.462, 3.825, 18.157], [3.454, 1.516, 13.8], [6.068, 9.89, 14.354], [0.62, 7.478, 15.827], [4.16, 5.444, 18.519], [9.696, 3.629, 14.155], [5.706, 9.381, 17.99], [9.449, 5.066, 17.5], [9.892, -0.09, 16.16], [3.175, 2.006, 15.946], [0.768, 8.961, 14.423], [7.688, 9.254, 18.32], [7.922, 1.394, 17.858], [5.528, 2.9, 17.871], [5.956, 3.36, 20.15], [6.774, 6.715, 15.997], [0.615, 8.873, 18.159], [0.473, 8.91, 12.368], [9.019, 3.569, 16.031], [6.305, 8.815, 16.016], [2.562, 1.04, 19.853]]}, "run_times": ["melt and quench of 2 cells with the learned potential PET-MAD, 64 runs (164 atoms): 2,399 to 5,592 s each on 4 vCPUs (AMD EPYC, Intel Xeon).", "r²SCAN relaxation, 123 runs (164 atoms): 128 to 1,615 s each on 16 vCPUs (AMD EPYC, Intel Xeon).", "HSE06 single point, 4 runs (164 atoms): 412 to 1,012 s each on 16 vCPUs (AMD EPYC, Intel Xeon)."]}